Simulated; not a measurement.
{"formula": "TiCoPtZn", "space_group": "F-43m", "property": "phonon-limited electrical resistivity", "method": {"name": "Harmonic phonons and their coupling to each spin's electrons by linear response in PBEsol, without spin–orbit coupling, and then the Boltzmann equation with the spins held in the ground state's order, whose result our own script scales to the converged plasma energies", "program": "dft", "known_error": "It leaves out magnons and disorder of the spins, and in our tests it gave 0.24 to 0.79 times the measured resistivities of seven magnets that are ordered at 300 K, and Fe's current a polarisation of 21%, against 77% measured in a film (arXiv:2412.20531)."}, "notes": ["The mesh of phonons stands for a supercell 12 Å wide.", "The resistivity that is given without an axis is the inverse of the conductivity's mean over directions, any mean free path is a mean too, and each plasma energy a root mean square.", "Magnons and disorder of the spins are left out. They add to the resistivity and mix the two spins' currents, the more so the nearer the ordering temperature is, which isn't calculated here. Spin–orbit coupling, which mixes the spins, is left out too, and may matter with Pt.", "A magnet's phonons are interpolated plainly, with no correction from the mesh for the Fermi surface, which can put λ a fifth or more off.", "These numbers are for spins that are held in order, which can itself make directions differ. If the real crystal orders only below 300 K, or not at all, then at 300 K its current isn't polarised, and any disordered moments may scatter more than the phonons do.", "It's in PBEsol since we don't run r²SCAN's linear response on magnets.", "The remaining notes are on the crystal's structure and ground state.", "r²SCAN can give a metal moments that are too large, or that the real one lacks, and can choose the wrong order."], "caution": "The crystal's structure or ground state is in some doubt; see the notes after the results.", "values": {"resistivity_300K_microohm_cm": 38, "resistivity_by_axis_300K_microohm_cm": {"a": 35, "c": 46}, "current_weighted_mean_free_path_300K_nm": 5.5, "size_of_the_currents_spin_polarisation_percent": 0, "carriers_by_spin": {"each": {"plasma_energy_eV": 2.1, "states_at_fermi_level_per_eV_per_atom": 0.19, "electron_phonon_coupling_lambda": 0.26, "transport_electron_phonon_coupling": 0.3}}}, "structure": {"cell": {"a": 6.035}, "sites": [["Ti", "4a", 0, 0, 0], ["Co", "4c", 0.25, 0.25, 0.25], ["Pt", "4d", 0.75, 0.75, 0.75], ["Zn", "4b", 0.5, 0.5, 0.5]], "relaxed_in": "r²SCAN", "starting_structure": "a calculated one from the Alexandria database"}, "ground_state": {"method": "r²SCAN", "program": "dft", "energy_above_hull_meV_per_atom": 0, "magnetic_order": "antiferromagnetic"}, "notes_on_the_results": {"notes": ["The values aren't for the structure given, but for the one to which it relaxes again in PBEsol, where its volume is 2.7% smaller and its space group becomes I-4m2. The moments within its atoms' spheres are 29% below the ground state's. Any axes are those of the new cell.", "The two spins conduct alike along every direction, so the current isn't polarised.", "Any mean free path isn't scaled to the converged plasma energies, and its convergence wasn't checked. With an eighth of the points on the mesh for the Fermi surface, the resistivity differs by up to 1%. For any spin that carries much of the current, the full mesh's density of states is within 3% of the converged one. The phonons' own mesh wasn't refined. At q = (0.5, 0, 0), q = (0.5, 0, 0.5), q = (0.5, 0.5, 0) and q = (0.5, 0.5, 0.5) in the reciprocal axes of the cell that it relaxes to, in another space group, where a distortion would double the magnetic cell, the phonons are merely interpolated, so an instability there could be missed.", "The remaining notes are on the crystal's structure and ground state.", "The crystal's relaxation moved far from the starting structure.", "The crystal's relaxation began in space group I-4m2 with 4 atoms in the primitive cell, and ended within 0.03 Å of the higher symmetry of space group F-43m."]}, "run_times": {"this_property": ["PBEsol single point, 2 runs (8 atoms, spin-polarised): 9 s (96 k-points) and 37 s (810 k-points) on 4 vCPUs (Intel Xeon).", "PBEsol relaxation (8 atoms, 360 k-points, spin-polarised, 5 steps): 52 s on 4 vCPUs (Intel Xeon).", "PBEsol DFPT electron–phonon coupling with its ground state and Boltzmann resistivity (8 atoms, 486 k-points, 18-point q-mesh, 9,216-point fine k- and q-mesh, spin-polarised): 45 min on 60 vCPUs (Intel Xeon).", "Together these used 45 vCPU-hours."]}}